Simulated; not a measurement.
{"formula": "Cu2InAlSeS3", "space_group": "P1", "property": "infrared spectrum", "method": {"name": "r²SCAN, from the harmonic vibrations at Γ and the Born charges", "program": "dft", "known_error": "In our tests of r²SCAN on 200 measured infrared and Raman lines of 41 crystals, half of the frequencies were within 1.6% and nine in ten within 7%, soft ones worst, but no intensity was compared with a measurement."}, "notes": ["By symmetry, the optical modes are 21A, seen in both Raman and infrared spectra.", "Only a few kinds of bond are examined in naming a mode's motion, so it may also stretch others.", "The lines are at their harmonic, transverse frequencies. Stability away from Γ wasn't calculated. Intensities are areas, averaged over directions and for a mole of the formula as it's written. A relative one has the largest as 100. Only the main shares of the kinetic energy are given.", "The remaining notes are on the crystal's structure and ground state.", "r²SCAN puts Cu's and Ag's filled d levels too high, so such a compound's gap is typically 0.6 to 1.1 eV too narrow, and can close."], "caution": "Some of these results are doubtful; see the notes after them.", "structure": {"cell": {"a": 5.475, "b": 5.48, "c": 6.693, "alpha": 113.85, "beta": 114.16, "gamma": 90.2}, "sites": [["Cu", "1a", 0, 0, 0], ["Cu", "1a", 0.2052, 0.7333, 0.4714], ["In", "1a", 0.7319, 0.26, 0.4843], ["Al", "1a", 0.4743, 0.516, 0.9921], ["Se", "1a", 0.5916, 0.1204, 0.7517], ["S", "1a", 0.1283, 0.6495, 0.753], ["S", "1a", 0.3371, 0.392, 0.2228], ["S", "1a", 0.8527, 0.8568, 0.2224]], "relaxed_in": "r²SCAN", "starting_structure": "a calculated one from the Open Quantum Materials Database"}, "values": {"infrared_active_lines": 21, "strongest_line_cm-1": 422, "its_intensity_km_per_mol": 465, "total_intensity_km_per_mol": 2112, "highest_polar_longitudinal_frequency_cm-1": 447, "lines": [{"frequency_cm-1": 69, "symmetry": "A", "relative_intensity": 0, "raman_active": true, "kinetic_energy": "Cu 62%, In 17%"}, {"frequency_cm-1": 73, "symmetry": "A", "relative_intensity": 0, "raman_active": true, "kinetic_energy": "Cu 67%"}, {"frequency_cm-1": 85, "symmetry": "A", "relative_intensity": 2, "raman_active": true, "kinetic_energy": "Cu 45%, In 40%"}, {"frequency_cm-1": 97, "symmetry": "A", "relative_intensity": 0, "raman_active": true, "kinetic_energy": "Cu 49%, In 22%, Se 19%"}, {"frequency_cm-1": 104, "symmetry": "A", "relative_intensity": 0, "raman_active": true, "kinetic_energy": "Cu 71%"}, {"frequency_cm-1": 107, "symmetry": "A", "relative_intensity": 1, "raman_active": true, "kinetic_energy": "Cu 47%, In 31%"}, {"frequency_cm-1": 146, "symmetry": "A", "relative_intensity": 6, "raman_active": true, "kinetic_energy": "Cu 50%, Se 34%"}, {"frequency_cm-1": 166, "symmetry": "A", "relative_intensity": 12, "raman_active": true, "kinetic_energy": "Cu 41%, Se 30%"}, {"frequency_cm-1": 177, "symmetry": "A", "relative_intensity": 10, "raman_active": true, "kinetic_energy": "Se 31%, Cu 30%, S 20%"}, {"frequency_cm-1": 204, "symmetry": "A", "relative_intensity": 7, "raman_active": true, "kinetic_energy": "S 34%, Al 21%, Cu 18%"}, {"frequency_cm-1": 218, "symmetry": "A", "relative_intensity": 14, "raman_active": true, "kinetic_energy": "Se 64%, In 21%"}, {"frequency_cm-1": 256, "symmetry": "A", "relative_intensity": 19, "raman_active": true, "kinetic_energy": "S 76%", "motion": "stretches Cu–S"}, {"frequency_cm-1": 263, "symmetry": "A", "relative_intensity": 13, "raman_active": true, "kinetic_energy": "S 81%", "motion": "stretches Cu–S"}, {"frequency_cm-1": 274, "symmetry": "A", "relative_intensity": 7, "raman_active": true, "kinetic_energy": "S 93%", "motion": "stretches Cu–S"}, {"frequency_cm-1": 286, "symmetry": "A", "relative_intensity": 10, "raman_active": true, "kinetic_energy": "S 76%"}, {"frequency_cm-1": 305, "symmetry": "A", "relative_intensity": 38, "raman_active": true, "kinetic_energy": "S 84%"}, {"frequency_cm-1": 316, "symmetry": "A", "relative_intensity": 22, "raman_active": true, "kinetic_energy": "S 76%"}, {"frequency_cm-1": 327, "symmetry": "A", "relative_intensity": 26, "raman_active": true, "kinetic_energy": "S 87%"}, {"frequency_cm-1": 381, "symmetry": "A", "relative_intensity": 72, "raman_active": true, "kinetic_energy": "Al 56%, S 40%", "motion": "stretches Al–S"}, {"frequency_cm-1": 417, "symmetry": "A", "relative_intensity": 93, "raman_active": true, "kinetic_energy": "Al 59%, S 41%", "motion": "stretches Al–S"}, {"frequency_cm-1": 422, "symmetry": "A", "relative_intensity": 100, "raman_active": true, "kinetic_energy": "Al 58%, S 42%", "motion": "stretches Al–S"}]}, "ground_state": {"method": "r²SCAN", "program": "dft", "energy_above_hull_meV_per_atom": 25, "magnetic_order": "none"}, "notes_on_the_results": {"notes": ["The second strongest line, at 417 cm⁻¹, is 93% as strong as the strongest, so a small error could make them change places.", "The Born charges, as means over directions and each element's atoms, are 0.77 for Cu, 2.92 for In, 2.58 for Al, −1.59 for Se and −1.82 for S. A line's dipole needn't follow from the mean Born charges, since their principal values run from −2.27 to −1.09 for Se and from −2.65 to −1.15 for S."]}, "run_times": {"this_property": ["r²SCAN DFPT Γ-point phonons, permittivity and Born charges with their ground state (8 atoms, 150 k-points, 448-point k-mesh for the density and further k-points of its own for the field's response): 2.3 min on 16 vCPUs (AMD EPYC)."]}}